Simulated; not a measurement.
{"formula": "NaBaCe2(CO3)4F", "space_group": "P6_3/mmc", "property": "a calculation that gave no result", "of": {"calculation": "the phonons' Boltzmann equation", "settings": {"functional": "r2SCAN+U", "temperature": 300, "grain": 100}}, "method": {"name": "the phonons' Boltzmann equation, for the crystal as relaxed in r²SCAN+U (U = 1 eV on Ce)", "program": "dft"}, "notes": ["The remaining notes are on the crystal's structure and ground state.", "In our tests on UO₂, CeO₂ and CeF₃, the gap in r²SCAN+U was about 1 to 3 eV too narrow (against the measured gaps in Chen and Kaltsoyannis, J. Phys. Chem. C 126, 11426, 2022; Lukens et al., Chemical Science, 2023; and Itoh et al., Journal of Luminescence, 2009).", "r²SCAN+U can choose the wrong magnetic order, or give one to a crystal that really has none."], "caution": "The crystal's structure or ground state is in some doubt; see the notes after the results.", "structure": {"cell": {"a": 5.099, "c": 22.933}, "sites": [["Na", "2c", "1/3", "2/3", 0.25], ["Ba", "2a", 0, 0, 0], ["Ce", "4f", "1/3", "2/3", 0.6465], ["C", "4e", 0, 0, 0.1775], ["C", "4f", "1/3", "2/3", 0.0665], ["O", "12k", 0.1452, 0.2904, 0.1763], ["O", "12k", 0.4788, 0.9576, 0.0652], ["F", "2d", "1/3", "2/3", 0.75]], "relaxed_in": "r²SCAN+U (U = 1 eV on Ce)", "starting_structure": "a calculated one from the Materials Project"}, "ground_state": {"method": "r²SCAN+U", "program": "dft", "energy_above_hull_meV_per_atom": 0, "magnetic_order": "ferromagnetic", "kind_of_order_is_decided_in_this_method": false}, "notes_on_the_results": {"notes": ["The conductivity isn't settled, since in 1 of the first 2 pairs of displaced supercells the electrons settled with other magnetic moments than the crystal's at rest.", "The remaining notes are on the crystal's structure and ground state.", "The magnetic order is undecided, since the lowest states are too close to rank with confidence."]}, "run_times": {"this_calculation": ["Drawing of randomly displaced supercells: 4 s on 4 vCPUs (AMD EPYC).", "r²SCAN+U single point, with its SCF unconverged, 4 runs (4 k-points, spin-polarised): from 15 min (126 atoms) to 66 min (210 atoms) on 16 vCPUs (AMD EPYC), summing to 2.7 h.", "r²SCAN+U single point, 4 runs (4 k-points, spin-polarised): from 37 min (126 atoms) to 3.7 h (210 atoms) on 32 vCPUs, summing to 11 h.", "Together these used 380 vCPU-hours."]}}